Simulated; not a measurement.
{"material": "SnSe₂ on MoS₂", "family": "stacked monolayers of unlike semiconductors", "design": {"first": "MoS2", "second": "SnSe2"}, "what": "The band offsets of one monolayer on another. The barrier for an electron is the second sheet's conduction edge less the first's, and for a hole the first's valence edge less the second's. Where a sheet's two faces are of different elements, the one named last faces the other sheet. A polar sheet's free structure may be given either way up. No sheet's stability was tested. Structures are Cartesian, in Å.", "method": "Each free sheet is relaxed in r²SCAN+rVV10 within its structure type, after a rough relaxation in PBEsol. Its band edges against the vacuum are HSE06's, with r²SCAN's shift by spin–orbit coupling. A slightly strained common cell, relaxed in r²SCAN+rVV10, adds the dipole that joining makes. It stands for a twisted or incommensurate stack, on which the spacing and binding depend. The sheets' mixing of states and screening of each other are left out, as are excitons, and an alloy is one ordered cell. All is in VASP, without spin polarisation.", "check_against_measurements": {"summary": "No barrier for electrons was scored against a measurement in this family. Five between dichalcogenides of Mo, W or Pt were missed by 0.07 eV on average (Baranowski 2017, Li 2021, Catanzaro 2023, Zhao 2024, Zhang 2025). The one that was found for another sheet, from MoS₂ into BN, is converted from two measurements for holes that disagree (Xing 2020, Huberich 2026), and the calculation is 1.3 eV under their mean. The barrier for holes failed its check, mostly through doubtful measurements that it missed by up to 2.8 eV, as from WSe₂ into SnS₂ (Zribi 2019). It was 0.4 to 0.5 eV too small into BN from three dichalcogenides (Ulstrup 2019, Sushko 2020, Magorrian 2022), and 0.4 too large from MoSe₂ into PbI₂ (Xiao 2020). From WS₂ into GaS it is 0.97 eV, against 0.58 for stoichiometric GaS and 0.92 for a sulphur-poor film (Lu 2021). The least change below is a guess from those misses. No binding energy was checked.", "properties": {"barrier for electrons": {"bar": "unchecked", "least_change_taken_as_resolved": "0.6 eV"}}, "failed": {"barrier for holes": "an error in a change of 1.12 eV, against a bar of 0.35 and 1.07 for predicting no change, mostly through three doubtful measurements among nine"}}, "caution": "Some of these results are doubtful; see the notes after them.", "first": {"name": "MoS2", "formula": "MoS2", "structure_type": "trigonal prisms, like MoS₂", "edges_against_the_facing_vacuum_eV": {"r2SCAN": {"valence": -6.111, "conduction": -4.344}, "HSE06": {"valence": -6.361, "conduction": -4.207}, "HSE06_with_spin_orbit_shift": {"valence": -6.286, "conduction": -4.212}}, "edges_in_this_cell's_zone": ["K", "K"], "gap_eV": 2.074, "least_direct_gap_eV": 2.074, "vacuum_rise_from_far_to_facing_side_eV": 0.0, "before_relaxing": {"symbols": ["S", "Mo", "S"], "cell": [[3.1571, 0.0, 0.0], [-1.57855, 2.734129, 0.0], [0.0, 0.0, 17.153204]], "positions": [[-0.0, 1.822753, 7.0], [0.0, 0.0, 8.576602], [-0.0, 1.822753, 10.153204]]}, "relaxed": {"symbols": ["S", "Mo", "S"], "cell": [[3.174149, 0.0, 0.0], [-1.587075, 2.748894, 0.0], [0.0, 0.0, 17.111484]], "positions": [[-0.0, 1.832596, 7.0], [-0.0, 0.0, 8.555742], [-0.0, 1.832596, 10.111484]]}}, "second": {"name": "SnSe2", "formula": "SnSe2", "structure_type": "octahedra, like CdI₂", "edges_against_the_facing_vacuum_eV": {"r2SCAN": {"valence": -6.34, "conduction": -5.214}, "HSE06": {"valence": -6.574, "conduction": -5.08}, "HSE06_with_spin_orbit_shift": {"valence": -6.52, "conduction": -5.068}}, "edges_in_this_cell's_zone": ["Γ", "M"], "gap_eV": 1.452, "least_direct_gap_eV": 1.83, "vacuum_rise_from_far_to_facing_side_eV": -0.0, "before_relaxing": {"symbols": ["Se", "Sn", "Se"], "cell": [[3.7037, 0.0, 0.0], [-1.85185, 3.207498, 0.0], [0.0, 0.0, 16.922763]], "positions": [[-0.0, 2.138332, 7.0], [0.0, 0.0, 8.461381], [1.85185, 1.069166, 9.922763]]}, "relaxed": {"symbols": ["Se", "Sn", "Se"], "cell": [[3.819432, 0.0, 0.0], [-1.909716, 3.307725, 0.0], [0.0, 0.0, 17.158352]], "positions": [[-0.0, 2.20515, 7.0], [-0.0, 0.0, 8.579176], [1.909716, 1.102575, 10.158352]]}}, "alignment": "type II, with electrons in SnSe₂ and holes in MoS₂, 1.18 eV apart", "barriers_from_first_into_second_eV": {"electron": -0.893, "hole": 0.271}, "stack": {"principal_strains": [[0.0006, 0.0006], [-0.0006, -0.0006]], "spacing_A": 3.44, "rigid_binding_meV_per_A2": 15.18, "rise_of_second_sheet_by_the_dipole_eV": -0.037, "before_relaxing": {"symbols": ["S", "Mo", "S", "S", "Mo", "S", "S", "Mo", "S", "S", "Mo", "S", "S", "Mo", "S", "S", "Mo", "S", "S", "Mo", "S", "S", "Mo", "S", "S", "Mo", "S", "S", "Mo", "S", "S", "Mo", "S", "S", "Mo", "S", "S", "Mo", "S", "Se", "Sn", "Se", "Se", "Sn", "Se", "Se", "Sn", "Se", "Se", "Sn", "Se", "Se", "Sn", "Se", "Se", "Sn", "Se", "Se", "Sn", "Se", "Se", "Sn", "Se", "Se", "Sn", "Se"], "cell": [[11.451429, 0.0, 0.0], [-5.725715, 9.917228, 0.0], [0.0, 0.0, 23.608836]], "positions": [[-1.321319, 7.882924, 7.0], [-2.642638, 9.154364, 8.555742], [-1.321319, 7.882924, 10.111484], [1.761758, 7.120061, 7.0], [0.440439, 8.3915, 8.555742], [1.761758, 7.120061, 10.111484], [4.844835, 6.357197, 7.0], [3.523516, 7.628637, 8.555742], [4.844835, 6.357197, 10.111484], [7.927912, 5.594333, 7.0], [6.606594, 6.865773, 8.555742], [7.927912, 5.594333, 10.111484], [-0.44044, 4.83147, 7.0], [-1.761759, 6.102909, 8.555742], [-0.44044, 4.83147, 10.111484], [2.642637, 4.068606, 7.0], [1.321319, 5.340046, 8.555742], [2.642637, 4.068606, 10.111484], [5.725714, 3.305742, 7.0], [4.404396, 4.577182, 8.555742], [5.725714, 3.305742, 10.111484], [8.808791, 2.542879, 7.0], [7.487473, 3.814318, 8.555742], [8.808791, 2.542879, 10.111484], [0.440439, 1.780015, 7.0], [-0.880879, 3.051455, 8.555742], [0.440439, 1.780015, 10.111484], [3.523516, 1.017151, 7.0], [2.202198, 2.288591, 8.555742], [3.523516, 1.017151, 10.111484], [6.606594, 0.254288, 7.0], [5.285275, 1.525727, 8.555742], [6.606594, 0.254288, 10.111484], [3.963956, 9.408652, 7.0], [8.368352, 0.762864, 8.555742], [3.963956, 9.408652, 10.111484], [-4.404396, 8.645788, 7.0], [0.0, 0.0, 8.555742], [-4.404396, 8.645788, 10.111484], [-1.598572, 5.679571, 16.608836], [-3.507143, 6.781485, 15.02966], [7.944286, 4.577657, 13.450484], [2.218571, 5.679571, 16.608836], [0.31, 6.781485, 15.02966], [0.31, 4.577657, 13.450484], [6.035714, 5.679571, 16.608836], [4.127143, 6.781485, 15.02966], [4.127143, 4.577657, 13.450484], [0.31, 2.373828, 16.608836], [-1.598572, 3.475743, 15.02966], [9.852858, 1.271914, 13.450484], [4.127143, 2.373828, 16.608836], [2.218571, 3.475743, 15.02966], [2.218571, 1.271914, 13.450484], [7.944286, 2.373828, 16.608836], [6.035714, 3.475743, 15.02966], [6.035715, 1.271914, 13.450484], [-3.507143, 8.985314, 16.608836], [0.31, 0.17, 15.02966], [6.035714, 7.883399, 13.450484], [0.31, 8.985314, 16.608836], [4.127143, 0.17, 15.02966], [-1.598572, 7.883399, 13.450484], [4.127143, 8.985314, 16.608836], [7.944286, 0.17, 15.02966], [2.218571, 7.883399, 13.450484]]}, "relaxed": {"symbols": ["S", "Mo", "S", "S", "Mo", "S", "S", "Mo", "S", "S", "Mo", "S", "S", "Mo", "S", "S", "Mo", "S", "S", "Mo", "S", "S", "Mo", "S", "S", "Mo", "S", "S", "Mo", "S", "S", "Mo", "S", "S", "Mo", "S", "S", "Mo", "S", "Se", "Sn", "Se", "Se", "Sn", "Se", "Se", "Sn", "Se", "Se", "Sn", "Se", "Se", "Sn", "Se", "Se", "Sn", "Se", "Se", "Sn", "Se", "Se", "Sn", "Se", "Se", "Sn", "Se"], "cell": [[11.451429, 0.0, 0.0], [-5.725715, 9.917228, 0.0], [0.0, 0.0, 23.714856]], "positions": [[-1.322041, 7.882892, 7.0], [-2.641624, 9.155272, 8.556016], [-1.318257, 7.882406, 10.100539], [1.76248, 7.12001, 7.002207], [0.441507, 8.390546, 8.553754], [1.75812, 7.114596, 10.108625], [4.843886, 6.35686, 7.004707], [3.523062, 7.62765, 8.560169], [4.843455, 6.35743, 10.117763], [7.926387, 5.594751, 7.002353], [6.60571, 6.867583, 8.558759], [7.927726, 5.600539, 10.110304], [-0.440171, 4.829984, 7.001751], [-1.762916, 6.103448, 8.552783], [-0.446143, 4.833977, 10.107151], [2.642595, 4.067421, 7.004246], [1.320027, 5.338252, 8.556399], [2.638994, 4.066748, 10.116714], [5.725484, 3.305989, 7.003977], [4.403827, 4.57653, 8.561493], [5.726282, 3.306186, 10.119466], [8.808553, 2.543125, 7.004506], [7.486548, 3.815445, 8.559975], [8.807029, 2.545217, 10.11662], [0.439621, 1.779923, 7.005184], [-0.882141, 3.051116, 8.559534], [0.439751, 1.780426, 10.118341], [3.524049, 1.017495, 7.003678], [2.20207, 2.287684, 8.560764], [3.528328, 1.015471, 10.11417], [6.607718, 0.254777, 7.002907], [5.287129, 1.525744, 8.559616], [6.609384, 0.249641, 10.112111], [3.964218, 9.407777, 7.005244], [8.36926, 0.762405, 8.56043], [3.963891, 9.406445, 10.118738], [-4.404451, 8.64673, 7.003704], [-6.7e-05, 0.000312, 8.561353], [-4.400662, 8.648426, 10.113841], [-1.598841, 5.678489, 16.714087], [-3.508171, 6.7813, 15.136395], [7.946913, 4.572456, 13.553465], [2.219322, 5.680677, 16.714265], [0.310786, 6.781069, 15.137197], [0.318257, 4.576527, 13.555868], [6.036702, 5.679022, 16.71438], [4.128548, 6.781334, 15.135141], [4.129858, 4.57892, 13.549467], [0.308539, 2.373987, 16.714709], [-1.599708, 3.474101, 15.135669], [9.85572, 1.272886, 13.5486], [4.125531, 2.374156, 16.714413], [2.218417, 3.475995, 15.135148], [2.216713, 1.271624, 13.550609], [7.943726, 2.37146, 16.714651], [6.035037, 3.475109, 15.134855], [6.033703, 1.27717, 13.551853], [-3.50829, 8.98618, 16.714441], [0.309459, 0.170713, 15.13487], [6.032819, 7.881242, 13.550955], [0.3096, 8.985124, 16.714161], [4.126348, 0.171642, 15.136157], [-1.601356, 7.883522, 13.561229], [4.128344, 8.985444, 16.714856], [7.944972, 0.169676, 15.135392], [2.221282, 7.891257, 13.55466]]}}, "notes_on_the_results": {"warnings": ["One barrier is too near zero for this method to settle the type of alignment."]}, "run_times": ["r²SCAN+rVV10 relaxation of a free sheet in VASP, on 10×10 k-points (3 atoms): 214 s on 16 vCPUs (AMD EPYC).", "r²SCAN and HSE06 bands of a free sheet in VASP, on 18×18 k-points (3 atoms): 207 s on 16 vCPUs (AMD EPYC).", "r²SCAN bands of a free sheet with spin–orbit coupling in VASP, on 36×36 k-points (3 atoms): 238 s on 16 vCPUs (AMD EPYC).", "r²SCAN+rVV10 relaxation of a free sheet in VASP, on 8×8 k-points (3 atoms): 211 s on 16 vCPUs (AMD EPYC).", "r²SCAN and HSE06 bands of a free sheet in VASP, on 12×12 k-points (3 atoms): 139 s on 16 vCPUs (Intel Xeon).", "r²SCAN bands of a free sheet with spin–orbit coupling in VASP, on 24×24 k-points (3 atoms): 206 s on 16 vCPUs (AMD EPYC).", "r²SCAN+rVV10 search for the stack's spacing in VASP, on 2×2 k-points (66 atoms): 3,961 s on 60 vCPUs (Intel Xeon).", "r²SCAN+rVV10 relaxation of the stack in VASP, on 2×2 k-points (66 atoms): 1,637 s on 60 vCPUs (Intel Xeon).", "r²SCAN+rVV10 energy and dipole of the stack in VASP, on 2×2 k-points (66 atoms): 786 s on 60 vCPUs (Intel Xeon).", "r²SCAN+rVV10 energy and dipole of the stack's lower sheet in VASP, on 2×2 k-points (39 atoms): 693 s on 60 vCPUs (AMD EPYC).", "r²SCAN+rVV10 energy and dipole of the stack's upper sheet in VASP, on 2×2 k-points (27 atoms): 212 s on 60 vCPUs (Intel Xeon)."]}